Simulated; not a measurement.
{"formula": "Ca13Mg2", "space_group": "P-1", "property": "Bader charges", "method": {"name": "r²SCAN, with Bader's analysis of the density", "program": "our DFT code", "known_error": "In our tests on over 100 crystals, our DFT code's and VASP's mean charges of an element differed by 0.01 e in the median, and by about 0.3 e at most, in perchlorates, where our DFT code's match a calculation with all the electrons."}, "notes": ["Sites are numbered by element in the order of the structure's list, and are given only where an element's atoms differ by 0.05 e or more.", "A Bader charge is not an oxidation state: in a salt it's usually smaller, and in an alloy it also counts how the atoms share the space.", "Our own script averages the atoms' charges, and gives any maximum of the density on a bond between two like atoms of a non-metal or metalloid to those atoms.", "Electrons between the atoms, as in an electride, count as an atom's unless the density has a maximum there."], "structure": {"cell": {"a": 6.865, "b": 9.03, "c": 10.614, "alpha": 70.14, "beta": 77.06, "gamma": 81.83}, "sites": [["Ca", "1a", 0, 0, 0], ["Ca", "2i", 0.0406, 0.4151, 0.7077], ["Ca", "2i", 0.2105, 0.1805, 0.2299], ["Ca", "2i", 0.2593, 0.5988, 0.9378], ["Ca", "2i", 0.2872, 1.0056, 0.6456], ["Ca", "2i", 0.4342, 0.3921, 0.4045], ["Ca", "2i", 0.478, 0.7991, 0.1498], ["Mg", "2i", 0.1456, 0.7883, 0.4642]], "relaxed_in": "r²SCAN", "starting_structure": "a calculated one from the Alexandria database"}, "values": {"mean_charges_e": {"Ca": 0.49, "Mg": -2.78}, "charges_of_unlike_sites_e": {"Ca1": 0.25, "Ca2": 0.64, "Ca3": 0.91, "Ca4": 0.18, "Ca5": 0.85, "Ca6": -0.12, "Ca7": 0.59}, "mean_basin_volumes_Å3": {"Ca": 33.5, "Mg": 75.9}, "electrons_outside_the_atoms_per_formula_unit": 0.79}, "ground_state": {"method": "r²SCAN", "program": "our DFT code", "energy_above_hull_meV_per_atom": 31, "magnetic_order": "none"}, "notes_on_the_results": {"notes": ["The density has maxima away from the nuclei, whose 0.79 electrons per formula unit belong to no atom.", "The basins leave out 2% of the cell, where the density is under 0.001 electrons per bohr³ or belongs to no atom."]}, "run_times": {"this_property": ["Our DFT code, r²SCAN single point with Bader charges (15 atoms, 175 k-points): 40 s on 16 vCPUs (AMD EPYC)."]}}